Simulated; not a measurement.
{"formula": "Y2MgSe4", "space_group": "Fd-3m", "property": "point defect", "of": {"defect": "Li on Mg's site"}, "method": {"name": "HSE06 supercell at one k-point, with the atoms held where r²SCAN+rVV10 left them after a search in PBEsol, and corrected for its size", "program": "VASP 6.6.1, with our DFT code for the band gap and the permittivities, and pydefect 0.10.1 for the correction", "known_error": "Only two deep acceptors' levels were checked, which were 0.06 and 0.13 eV deeper than measured; it binds localised holes less deeply than our study in r²SCAN, by up to 2 eV in the widest gaps."}, "notes": ["Charges from +1 to −1 were calculated, in a supercell of 56 atoms whose images lie 11.6 Å apart. There, at one mean-value k-point, away from Γ, VASP relaxed ten defect structures with PBEsol, and then, with r²SCAN+rVV10, the best at each charge that the defect held. A relaxation stops, often at its first step in the second functional, once it is predicted to gain under 4 meV more in the first or 8 meV in the second, and that gain is counted. One that runs out of steps may have up to 50 meV left. The size correction (after Kumagai and Oba) uses a static permittivity of 12.1.", "Only the nearest neighbours are listed, so longer bonds may be left out.", "A shallow level's depth isn't the hybrid's own, since the model takes its mass and permittivity from the study in r²SCAN.", "The remaining notes are on the crystal's structure and ground state.", "The gap in r²SCAN+rVV10 is typically 20 to 30% too narrow, by our tests."], "values": {"host_band_gap_eV": 2.17, "stable_charges": [0, -1], "further_charges_may_be_stable": true, "transition_levels": [{"charges": "0/-1", "above_valence_band_eV": 0.09, "below_conduction_band_eV": 2.07, "kind": "shallow acceptor"}]}, "structure": {"origin_choice": 2, "cell": {"a": 11.588}, "sites": [["Y", "16c", 0, 0, 0], ["Mg", "8b", 0.375, 0.375, 0.375], ["Se", "32e", 0.2459, 0.2459, 0.2459]], "relaxed_in": "r²SCAN+rVV10", "starting_structure": "a calculated one from the Materials Project"}, "ground_state": {"method": "r²SCAN+rVV10", "program": "our DFT code", "energy_above_hull_meV_per_atom": 7, "magnetic_order": "none"}, "notes_on_the_results": {"notes": ["VASP then ran HSE06 on two of the defect's structures and on the perfect cell, with the atoms held. Those are the states that were stable in r²SCAN or might become so, and the hybrid hasn't tested any other charge. The valence-band top is the perfect cell's highest level, moved by r²SCAN's step from its k-point to the true top, and the gap of 2.2 eV is HSE06's by our DFT code.", "As the Fermi level rises through the gap, the defect's charge goes from 0 to −1. (0/−1) is shallow: no deeper state of its hole was found, and a hydrogen-like model with a calculated band mass of 1 free-electron masses binds it by roughly 0.094 eV. No positive state was found to be stable in the gap (but no starting structure put a second hole into the first one's distortion).", "Counting from the valence-band top, the study from r²SCAN+rVV10's energies, in the same gap, has (0/−1) at 0.24 eV. That study's energy at a charge of 0 isn't plain r²SCAN's, whose self-interaction tends to spread a carrier. The trapped hole's energy is taken from its orbital, as calculated in the same structure without that carrier.", "At a charge of −1, it has 4 Se at 2.59 to 2.64 Å, where Mg had 4 Se at 2.59 Å."]}, "run_times": {"this_property": ["Our DFT code, r²SCAN single point, 2 runs (14 atoms): 11 s (3×3×3 k-mesh) and 12 s (5×5×5 k-mesh) on 4 vCPUs (AMD EPYC).", "Our DFT code, r²SCAN single point with band energies, 3 runs (14 atoms): from 8 s (3×3×3 k-mesh, bands at 2 k-points) to 14 s (3×3×3 k-mesh, bands at 22 k-points) on 4 vCPUs (AMD EPYC), summing to 35 s.", "Our DFT code, HSE06 single point (14 atoms, 3×3×3 k-mesh): 29 s on 16 vCPUs (AMD EPYC).", "Our DFT code, r²SCAN DFPT Γ-point phonons, permittivity and Born charges with their ground state (14 atoms, 4×4×4 k-mesh, further k-points of its own for the field's response): 64 s on 16 vCPUs (AMD EPYC).", "pydefect, finite-size charge corrections, 14 runs: 2 to 3 s each on 4 vCPUs, summing to 29 s.", "Its runs, timed or not, include those on the perfect crystal, and the semilocal search for the defect's structures."]}}